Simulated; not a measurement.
{"formula": "HfVGa", "space_group": "Imma", "property": "relaxed structure and formation energy", "method": {"name": "r²SCAN", "program": "dft", "known_error": "On magnetic metals in our tests, it missed measured formation enthalpies by 0.08 eV per atom and volumes by 2% on average. Its competing phases and elements may have used any of our builds. Put on one zero, their energies agreed within 0.13 meV per atom in nine of ten, but about one magnetic run in fifty ended in another state."}, "notes": ["A learned potential took the relaxation's first steps, and DFT finished it. No distortion of lower symmetry was looked for, except any that an order of spins or orbitals brings, so the crystal may be unstable against one.", "The values with spin–orbit coupling rest on a further run, with no atom moved and the spins started along c. All the others leave it out.", "The hull is built from a list of measured and predicted phases of these elements, in the same method. Most of those were relaxed by a learned potential and then loosely by DFT, which in a few left the potential's cell as it was.", "In our tests the cohesive energies of 22 transition metals missed by 0.4 eV per atom on average, and a compound carries its elements' errors in proportion.", "The states at the Fermi level are averaged over about 0.1 eV.", "The formation energy is relative to hcp Hf, bcc V and α-Ga.", "r²SCAN can give a metal moments that are too large, or that the real one lacks, and can choose the wrong order.", "r²SCAN's large moments on V made several metals' volumes over 5% too large in our tests."], "caution": "Some of these results are doubtful; see the notes after them.", "values": {"formation_energy_eV_per_atom": -0.402, "energy_above_hull_meV_per_atom": 39, "cohesive_energy_eV_per_atom": 5.03, "band_gap_eV": 0.0, "states_at_fermi_level_per_eV_per_atom": 0.58, "unenhanced_sommerfeld_coefficient_mJ_per_K2_per_mol_of_atoms": 1.37, "density_g_per_cm3": 9.81, "volume_Å3_per_atom": 16.88, "magnetic_order": "ferrimagnetic", "kind_of_order_is_decided_in_this_method": true, "net_moment_μB_per_formula_unit": 0.28, "formation_energy_with_spin_orbit_eV_per_atom": -0.404, "band_gap_with_spin_orbit_eV": 0.0, "states_at_fermi_level_with_spin_orbit_per_eV_per_atom": 0.6, "dimensions_of_bonding": 3, "is_polar": false, "nearest_neighbours_Å": {"V–V": 2.58, "V–Ga": 2.62, "Hf–V": 3.01}, "neighbours": {"Hf": "6 V (2 at 3.01 and 4 at 3.10 Å), 6 Ga (4 at 3.02 and 2 at 3.16 Å) and 4 Hf (2 at 3.13 and 2 at 3.28 Å)", "V": "2 V at 2.58 Å, 4 Ga at 2.62 Å and 6 Hf (2 at 3.01 and 4 at 3.10 Å) [icosahedron]", "Ga": "4 V at 2.62 Å, 2 Ga at 2.63 Å and 6 Hf (4 at 3.02 and 2 at 3.16 Å) [icosahedron]"}, "lowest_mixture_of_other_formulas": [{"formula": "Hf3V2Ga3", "space_group": "P6_3/mcm", "share_of_atoms": 0.889, "formation_energy_eV_per_atom": -0.495, "structure_is_by_analogy": true}, {"formula": "V", "share_of_atoms": 0.111}], "energy_above_that_mixture_meV_per_atom": 39}, "structure": {"cell": {"a": 5.162, "b": 5.258, "c": 7.463}, "sites": [["Hf", "4e", 0, 0.25, 0.6144], ["V", "4c", 0.25, 0.25, 0.25], ["Ga", "4a", 0, 0, 0]], "relaxed_in": "r²SCAN", "before_relaxation": {"source": "a calculated one from the Alexandria database", "space_group": "Imma", "cell": {"a": 5.016, "b": 5.314, "c": 7.487}, "sites": [["Hf", "4e", 0, 0.25, 0.614], ["V", "4c", 0.25, 0.25, 0.25], ["Ga", "4a", 0, 0, 0]]}}, "notes_on_the_results": {"notes": ["Another structure of this formula, one built by analogy with a form of HfVSi, in space group P4/nmm, lies 24 meV per atom below the crystal. That structure has a formation energy of −0.425 eV per atom and 16.9 Å³ per atom, and is listed with 6 atoms in its primitive cell. On its own mesh of k-points, that structure's gap is zero in r²SCAN.", "The relaxed crystal is itself among the listed phases, one from Alexandria.", "In its magnetic order, a distortion shifts atoms by up to 0.02 Å, which is averaged out in the structure that is given."]}, "run_times": {"relaxation_and_ground_state": ["The learned potential PET-OMat, first guess at the structure, which DFT may not use (6 atoms): 14 s on 4 vCPUs (AMD EPYC).", "r²SCAN single point, 13 runs (6 atoms): from 13 s (8×8×8 k-mesh, light settings) to 67 s (8×8×8 k-mesh, spin-polarised, light settings) on 4 vCPUs (Intel Xeon), summing to 7.7 min.", "r²SCAN single point, 19 runs (spin-polarised): from 6 s (12 atoms, 216 k-points, light settings) to 48 s (12 atoms, 500 k-points) on 16 vCPUs, summing to 7.6 min.", "r²SCAN relaxation, 4 runs (spin-polarised): from 14 s (6 atoms, 384 k-points, 6 steps) to 75 s (12 atoms, 200 k-points, 10 steps) on 16 vCPUs (Intel Xeon), summing to 2.3 min.", "r²SCAN single point (12 atoms, 256 k-points, spin-polarised, light settings): 66 s on 16 vCPUs (Intel Xeon).", "r²SCAN single point with band energies (12 atoms, 500 k-points, bands at 205 k-points, spin-polarised): 42 s on 16 vCPUs (Intel Xeon).", "r²SCAN single point with density of states (12 atoms, 96 k-points, 768-point k-mesh for the density of states, spin-polarised): 27 s on 16 vCPUs (Intel Xeon).", "r²SCAN+SOC single point with density of states (12 atoms, 96 k-points, 768-point k-mesh for the density of states): 96 s on 16 vCPUs (Intel Xeon).", "Together these used 4.2 vCPU-hours."]}}